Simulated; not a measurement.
{"material": "BaZr₀.₂₅Ti₀.₇₅O₃/SrZr₀.₇₅Hf₀.₂₅O₃ on BaZr₀.₂₅Ti₀.₇₅O₃(001)", "family": "junctions of perovskite oxides", "design": {"substrate": "BaZr0.25Ti0.75O3", "face": "001", "first": "BaZr0.25Ti0.75O3", "second": "SrZr0.75Hf0.25O3"}, "junction": "BaZr₀.₂₅Ti₀.₇₅O₃/SrZr₀.₇₅Hf₀.₂₅O₃ on BaZr₀.₂₅Ti₀.₇₅O₃(001)", "structure": "perovskite", "substrate": "BaZr₀.₂₅Ti₀.₇₅O₃", "face": "(001)", "method": {"program": "dft", "version": "0.2.0 for most permittivities and relaxations of superlattices", "settings": "PAW at 520 eV. Each layer is relaxed in r²SCAN as a strained bulk crystal. Its band edges are those of a dielectric-dependent hybrid, which is PBE0 with its share of exact exchange set once to the inverse of the layer's electronic permittivity in r²SCAN. r²SCAN adds the shifts from a finer k-mesh and from spin–orbit coupling. The potentials at the atoms of an r²SCAN superlattice line up the two layers, whose middles are held while the interfaces relax, and the barriers are the mean of its two interfaces'."}, "check_against_measurements": {"summary": "The barrier for holes was compared with five measured junctions (Schafranek et al., 2011; Treske et al., 2015; Baniecki et al., 2017; Kim et al., 2019; Hoffmann et al., 2026), which are too few for a verdict. Two of the five are photoemission values that their authors think 0.3 and 0.4 eV too small, and two more junctions were left out since laboratories disagree. Its mean error was 0.58 eV in a value, more than the measured values' mean size of 0.34 eV, and 0.43 eV in a change between two junctions, which beats predicting no change (0.73 eV) only through one of the five. Two barriers calculated as 1.1 eV were measured as 0.16 and 0.30 eV, and one calculated as −0.54 eV as 0.15 eV. HSE06, which hadn't been chosen beforehand, did better on the same five, with 0.37 eV in a value and 0.16 eV in a change. The barrier for electrons did worse than predicting no change, with a mean error of 1.2 eV on six junctions, whose values were derived from valence offsets and gaps, or from tunnelling fits that their authors call underestimates (Kim et al., 2017 and 2019; Cho et al., 2021). Alloys and the gaps are unchecked.", "properties": {"barrier for holes": {"bar": "missed, with too few cases, an error in a change of 0.43 eV, against a bar of 0.35 and 0.73 for predicting no change, and an error in a value of 0.58 eV, against a bar of 0.17", "least_change_taken_as_resolved": "0.75 eV"}}, "failed": {"barrier for electrons": "an error in a change of 0.83 eV, against a bar of 0.13 and 0.27 for predicting no change"}}, "warnings": "An alloy is one small ordered cell, the interfaces are undoped, and the atoms don't vibrate. Whether a layer could be grown, or would relax its strain, separate or take another structure, is untested. Each bulk layer keeps a centre of inversion, so a ferroelectric is calculated unpolarised. The superlattice's free planes can polarise. In five junctions with a titanate, barring their moves in the plane changed the r²SCAN line-up by up to 0.05 eV. Relaxed in the DFT code's r²SCAN, eleven alloys' lattice constants lay from 0.1% below to 0.8% above the interpolated ones, so an alloy's strains can be out by that much. Two B cations in equal amounts are in rock-salt order, whose gap may be far from a random alloy's. The layers share an AO plane at one interface and a BO₂ plane at the other, and the barriers are the mean of the two. Those planes leave no charge even where the cations' valences differ, so any electron gas is left out.", "definitions": "The barrier for electrons is the second layer's conduction edge less the first's, and that for holes is the first's valence edge less the second's. Of the four methods, the last is the result, and the only one that the check against measurements speaks of. The substrate only sets the lattice in the plane. Strain is positive under tension, against a lattice that in an alloy is interpolated linearly between calculated ones.", "barriers_from_the_first_layer_into_the_second_eV": {"r²SCAN": {"electrons": 1.821, "holes": 0.312}, "HSE06": {"electrons": 1.763, "holes": 0.334}, "dielectric-dependent hybrid": {"electrons": 1.957, "holes": 0.67}, "that hybrid with spin–orbit coupling": {"electrons": 1.944, "holes": 0.653}}, "calculated_alignment": "straddling (type I)", "layers": [{"material": "BaZr₀.₂₅Ti₀.₇₅O₃", "is_an_ordered_model_of_an_alloy": true, "strains_along_the_cell_vectors_in_the_plane_percent": [0.0, 0.0], "principal_strains_in_the_plane_percent": [0.0, 0.0], "strain_along_the_growth_percent": 0.02, "mean_bonds_A": {"Zr–O": 2.093, "Ti–O": 2.0}, "mean_B_O_B_angles_degrees": {"in the plane": 180.0, "across the plane": 180.0}, "electronic_permittivity_r2scan": 5.55, "share_of_exact_exchange": 0.18, "orbitals_of_the_edges_r2scan": {"valence": {"O 2p": 0.998}, "conduction": {"Ti 3d": 0.995}}, "gap_eV": {"r²SCAN": 2.228, "HSE06": 3.299, "dielectric-dependent hybrid": 3.408, "that hybrid with spin–orbit coupling": 3.402}, "structure_before_relaxing_A": {"symbols": ["O", "O", "O", "O", "O", "O", "O", "O", "O", "O", "O", "O", "Zr", "Ti", "Ti", "Ti", "Ba", "Ba", "Ba", "Ba"], "cell": [[5.723, 0.0, 0.0], [0.0, 5.723, 0.0], [0.0, 0.0, 8.094]], "positions": [[1.287675, 1.573825, -0.202339], [4.149175, 1.287675, 0.202339], [1.573825, 4.435325, -0.202339], [4.435325, 4.149175, 0.202339], [0.286166, 0.0, 2.0235], [2.575334, 2.8615, 2.0235], [1.287675, 1.573825, 4.249339], [4.149175, 1.287675, 3.844661], [1.573825, 4.435325, 4.249339], [4.435325, 4.149175, 3.844661], [-0.286166, 0.0, 6.0705], [3.147666, 2.8615, 6.0705], [0.0, 0.0, 0.0], [2.8615, 2.8615, 0.0], [0.0, 0.0, 4.047], [2.8615, 2.8615, 4.047], [2.8615, 0.0, 2.0235], [0.0, 2.8615, 2.0235], [2.8615, 0.0, 6.0705], [0.0, 2.8615, 6.0705]]}, "structure_after_relaxing_A": {"symbols": ["O", "O", "O", "O", "O", "O", "O", "O", "O", "O", "O", "O", "Zr", "Ti", "Ti", "Ti", "Ba", "Ba", "Ba", "Ba"], "cell": [[5.723, 0.0, 0.0], [0.0, 5.723, 0.0], [3.3e-05, -0.000133, 8.095959]], "positions": [[1.477608, 1.477364, 8.095919], [4.245501, 1.477572, 3.5e-05], [1.477532, 4.245295, 8.095925], [4.245426, 4.245502, 4e-05], [8.3e-05, -7.7e-05, 2.100063], [2.861474, 2.861434, 2.055308], [1.431238, 1.431197, 4.048009], [4.291755, 1.431162, 4.047949], [1.431278, 4.291704, 4.04801], [4.291795, 4.29167, 4.04795], [5.722951, -5.6e-05, 5.995896], [2.861559, 2.861432, 6.040652], [-0.0, -0.0, -0.0], [2.8615, 2.8615, -0.0], [1.7e-05, -6.7e-05, 4.04798], [2.861517, 2.861433, 4.04798], [2.861515, -6.3e-05, 2.069485], [1.5e-05, 2.861424, 2.069482], [2.861518, -7e-05, 6.026474], [1.8e-05, 2.861443, 6.026477]]}}, {"material": "SrZr₀.₇₅Hf₀.₂₅O₃", "is_an_ordered_model_of_an_alloy": true, "strains_along_the_cell_vectors_in_the_plane_percent": [-1.4, -1.4], "principal_strains_in_the_plane_percent": [-1.4, -1.4], "strain_along_the_growth_percent": 0.95, "mean_bonds_A": {"Zr–O": 2.089, "Hf–O": 2.076}, "mean_B_O_B_angles_degrees": {"in the plane": 154.5, "across the plane": 158.4}, "electronic_permittivity_r2scan": 4.21, "share_of_exact_exchange": 0.237, "orbitals_of_the_edges_r2scan": {"valence": {"O 2p": 0.977, "Sr 5s": 0.009}, "conduction": {"O 2p": 0.027, "Zr 4d": 0.811, "Hf 5d": 0.161}}, "gap_eV": {"r²SCAN": 4.362, "HSE06": 5.396, "dielectric-dependent hybrid": 6.035, "that hybrid with spin–orbit coupling": 5.999}, "structure_before_relaxing_A": {"symbols": ["O", "O", "O", "O", "O", "O", "O", "O", "O", "O", "O", "O", "Zr", "Zr", "Zr", "Hf", "Sr", "Sr", "Sr", "Sr"], "cell": [[5.723, 0.0, 0.0], [0.0, 5.723, 0.0], [0.0, 0.0, 8.277507]], "positions": [[1.287675, 1.573825, -0.20694], [4.149175, 1.287675, 0.20694], [1.573825, 4.435325, -0.20694], [4.435325, 4.149175, 0.20694], [0.286147, 0.0, 2.069377], [2.575353, 2.8615, 2.069377], [1.287675, 1.573825, 4.345693], [4.149175, 1.287675, 3.931813], [1.573825, 4.435325, 4.345693], [4.435325, 4.149175, 3.931813], [-0.286147, 0.0, 6.20813], [3.147647, 2.8615, 6.20813], [0.0, 0.0, 0.0], [2.8615, 2.8615, 0.0], [0.0, 0.0, 4.138753], [2.8615, 2.8615, 4.138753], [2.8615, 0.0, 2.069377], [0.0, 2.8615, 2.069377], [2.8615, 0.0, 6.20813], [0.0, 2.8615, 6.20813]]}, "structure_after_relaxing_A": {"symbols": ["O", "O", "O", "O", "O", "O", "O", "O", "O", "O", "O", "O", "Zr", "Zr", "Zr", "Hf", "Sr", "Sr", "Sr", "Sr"], "cell": [[5.723, 0.0, 0.0], [0.0, 5.723, 0.0], [0.00071, -0.001023, 8.285668]], "positions": [[1.175504, 1.686663, 7.988793], [4.035829, 1.174586, 0.294794], [1.687881, 4.547391, 7.990874], [4.548206, 4.035314, 0.296874], [0.387056, 0.093704, 2.072299], [2.479137, 2.95156, 2.08147], [1.200329, 1.671955, 4.438486], [4.050268, 1.198041, 3.849129], [1.673442, 4.523936, 4.436538], [4.523381, 4.050023, 3.847181], [5.336654, -0.094727, 6.213369], [3.244573, 2.770418, 6.204197], [0.0, -0.0, -0.0], [2.8615, 2.8615, 0.0], [0.000355, -0.000511, 4.142834], [2.861855, 2.860989, 4.142834], [2.888784, -0.165533, 2.07823], [-0.026222, 2.697022, 2.077897], [2.834926, 0.16451, 6.207437], [0.026932, 3.024955, 6.207771]]}}], "superlattice": {"thicknesses_A": {"BaZr₀.₂₅Ti₀.₇₅O₃": 22.3, "SrZr₀.₇₅Hf₀.₂₅O₃": 26.9}, "atoms_held": [1, 3, 6, 8, 11, 14, 17, 20, 23, 26, 29, 31, 34, 36, 39, 42, 45, 48, 51, 53, 56, 59, 63, 66, 70, 73, 76, 79, 82, 85, 89, 92, 95, 98, 102, 105, 108, 111, 115, 118], "structure_before_relaxing_A": {"symbols": ["O", "O", "O", "O", "O", "O", "O", "O", "O", "O", "O", "O", "O", "O", "O", "O", "O", "O", "O", "O", "O", "O", "O", "O", "O", "O", "O", "O", "O", "O", "O", "O", "O", "Zr", "Zr", "Zr", "Ti", "Ti", "Ti", "Ti", "Ti", "Ti", "Ti", "Ti", "Ba", "Ba", "Ba", "Ba", "Ba", "Ba", "Ba", "Ba", "Ba", "Ba", "Ba", "O", "O", "O", "O", "O", "O", "O", "O", "O", "O", "O", "O", "O", "O", "O", "O", "O", "O", "O", "O", "O", "O", "O", "O", "O", "O", "O", "O", "O", "O", "O", "O", "O", "O", "O", "O", "O", "O", "O", "Zr", "Zr", "Zr", "Zr", "Zr", "Zr", "Zr", "Zr", "Zr", "Zr", "Hf", "Hf", "Hf", "Sr", "Sr", "Sr", "Sr", "Sr", "Sr", "Sr", "Sr", "Sr", "Sr", "Sr", "Sr", "Sr"], "cell": [[5.723, 0.0, 0.0], [0.0, 5.723, 0.0], [0.002398, -0.00369, 49.192308]], "positions": [[1.479973, 1.473807, 49.192268], [1.477608, 1.477364, 8.095919], [1.477641, 1.477231, 16.191878], [4.245534, 1.477439, 8.095994], [4.245567, 1.477306, 16.191953], [1.479897, 4.241738, 49.192274], [1.477532, 4.245295, 8.095925], [1.477565, 4.245162, 16.191884], [4.245459, 4.245369, 8.095999], [4.245492, 4.245236, 16.191958], [5.723083, -7.7e-05, 2.100063], [5.723116, -0.00021, 10.196022], [5.723149, -0.000343, 18.291981], [2.861474, 2.861434, 2.055308], [2.861507, 2.861301, 10.151267], [2.86154, 2.861168, 18.247226], [1.431238, 1.431197, 4.048009], [1.431271, 1.431064, 12.143968], [1.431304, 1.430931, 20.239927], [4.291755, 1.431162, 4.047949], [4.291788, 1.431029, 12.143908], [4.291821, 1.430896, 20.239867], [1.431278, 4.291704, 4.04801], [1.431311, 4.291571, 12.143969], [1.431344, 4.291438, 20.239928], [4.291795, 4.29167, 4.04795], [4.291828, 4.291537, 12.143909], [4.291861, 4.291404, 20.239868], [5.722951, -5.6e-05, 5.995896], [5.722984, -0.000189, 14.091855], [2.861559, 2.861432, 6.040652], [2.861592, 2.861299, 14.136611], [2.861625, 2.861166, 22.23257], [-0.0, 0.0, -0.0], [5.723033, -0.000133, 8.095959], [5.723066, -0.000266, 16.191918], [2.861533, 2.861367, 8.095959], [2.861566, 2.861234, 16.191918], [5.723017, -6.7e-05, 4.04798], [5.72305, -0.0002, 12.143939], [5.723083, -0.000333, 20.239898], [2.861517, 2.861433, 4.04798], [2.86155, 2.8613, 12.143939], [2.861583, 2.861167, 20.239898], [2.861515, -6.3e-05, 2.069485], [2.861548, -0.000196, 10.165444], [2.861581, -0.000329, 18.261403], [5.723015, 2.861424, 2.069482], [5.723048, 2.861291, 10.165441], [5.723081, 2.861158, 18.2614], [2.861518, -7e-05, 6.026474], [2.861551, -0.000203, 14.122433], [5.723018, 2.861443, 6.026477], [5.723051, 2.86131, 14.122436], [5.723084, 2.861177, 22.218395], [1.175062, 1.687064, 24.03843], [1.175772, 1.686041, 32.324098], [1.176482, 1.685018, 40.609766], [4.036097, 1.173964, 24.630099], [4.036807, 1.172941, 32.915767], [4.037517, 1.171918, 41.201435], [4.035829, 1.174586, 0.294794], [1.687439, 4.547792, 24.040511], [1.688149, 4.546769, 32.326179], [1.688859, 4.545746, 40.611846], [4.548474, 4.034692, 24.632179], [4.549184, 4.033669, 32.917847], [4.549894, 4.032646, 41.203514], [4.548206, 4.035314, 0.296874], [0.387324, 0.093082, 26.407604], [0.388034, 0.092059, 34.693272], [0.388744, 0.091036, 42.97894], [2.479405, 2.950938, 26.416775], [2.480115, 2.949915, 34.702442], [2.480825, 2.948892, 42.988111], [1.200597, 1.671333, 28.773791], [1.201307, 1.67031, 37.059459], [1.202017, 1.669287, 45.345127], [4.050536, 1.197419, 28.184434], [4.051246, 1.196396, 36.470102], [4.051956, 1.195373, 44.75577], [1.67371, 4.523314, 28.771842], [1.67442, 4.522291, 37.05751], [1.67513, 4.521268, 45.343178], [4.523649, 4.049401, 28.182486], [4.524359, 4.048378, 36.468154], [4.525069, 4.047355, 44.753822], [5.336212, 5.628674, 22.263006], [5.336922, 5.627651, 30.548674], [5.337632, 5.626628, 38.834342], [5.338342, 5.625605, 47.12001], [3.244841, 2.769796, 30.539502], [3.245551, 2.768773, 38.82517], [3.246261, 2.76775, 47.110838], [5.723268, -0.000622, 24.335305], [5.723978, -0.001645, 32.620972], [5.724688, -0.002668, 40.90664], [2.861768, 2.860878, 24.335305], [2.862478, 2.859855, 32.620972], [2.863188, 2.858832, 40.90664], [2.8615, 2.8615, 0.0], [5.723623, -0.001133, 28.478139], [5.724333, -0.002156, 36.763806], [5.725043, -0.003179, 45.049474], [2.862123, 2.860367, 28.478139], [2.862833, 2.859344, 36.763806], [2.863543, 2.858321, 45.049474], [2.889052, 5.556845, 26.413535], [2.889762, 5.555822, 34.699202], [2.890472, 5.554799, 42.98487], [5.697046, 2.6964, 26.413202], [5.697756, 2.695377, 34.69887], [5.698466, 2.694354, 42.984538], [2.834484, 0.164911, 22.257074], [2.835194, 0.163888, 30.542742], [2.835904, 0.162865, 38.82841], [2.836614, 0.161842, 47.114078], [0.0272, 3.024333, 30.543076], [0.02791, 3.02331, 38.828744], [0.02862, 3.022287, 47.114412]]}, "structure_after_relaxing_A": {"symbols": ["O", "O", "O", "O", "O", "O", "O", "O", "O", "O", "O", "O", "O", "O", "O", "O", "O", "O", "O", "O", "O", "O", "O", "O", "O", "O", "O", "O", "O", "O", "O", "O", "O", "Zr", "Zr", "Zr", "Ti", "Ti", "Ti", "Ti", "Ti", "Ti", "Ti", "Ti", "Ba", "Ba", "Ba", "Ba", "Ba", "Ba", "Ba", "Ba", "Ba", "Ba", "Ba", "O", "O", "O", "O", "O", "O", "O", "O", "O", "O", "O", "O", "O", "O", "O", "O", "O", "O", "O", "O", "O", "O", "O", "O", "O", "O", "O", "O", "O", "O", "O", "O", "O", "O", "O", "O", "O", "O", "O", "Zr", "Zr", "Zr", "Zr", "Zr", "Zr", "Zr", "Zr", "Zr", "Zr", "Hf", "Hf", "Hf", "Sr", "Sr", "Sr", "Sr", "Sr", "Sr", "Sr", "Sr", "Sr", "Sr", "Sr", "Sr", "Sr"], "cell": [[5.723, 0.0, 0.0], [0.0, 5.723, 0.0], [0.002398, -0.00369, 49.192308]], "positions": [[1.192581, 1.684214, 48.95144], [1.477608, 1.477364, 8.095919], [1.475421, 1.476118, 16.188221], [4.245534, 1.477439, 8.095994], [4.247179, 1.478305, 16.202175], [1.672436, 4.545565, 48.951288], [1.477532, 4.245295, 8.095925], [1.477572, 4.24825, 16.183427], [4.245459, 4.245369, 8.095999], [4.248287, 4.243015, 16.198787], [5.793965, -0.021994, 2.101343], [5.723116, -0.00021, 10.196022], [5.715069, -0.00982, 18.300712], [2.790437, 2.844982, 2.110029], [2.861507, 2.861301, 10.151267], [2.816345, 2.866055, 18.226925], [1.414827, 1.362546, 4.096451], [1.431271, 1.431064, 12.143968], [1.392963, 1.376504, 20.289142], [4.339024, 1.374894, 4.050527], [4.291788, 1.431029, 12.143908], [4.241128, 1.469912, 20.196319], [1.449996, 4.220911, 4.099556], [1.431311, 4.291571, 12.143969], [1.377613, 4.333157, 20.305234], [4.243975, 4.233946, 4.053692], [4.291828, 4.291537, 12.143909], [4.202285, 4.279855, 20.229578], [5.712427, -0.035347, 6.007887], [5.722984, -0.000189, 14.091855], [2.869345, 2.83827, 6.07281], [2.861592, 2.861299, 14.136611], [2.917757, 2.793504, 22.186685], [-0.021384, 0.033081, -0.061222], [5.723033, -0.000133, 8.095959], [5.726617, 0.000167, 16.197792], [2.861533, 2.861367, 8.095959], [2.861037, 2.862631, 16.196169], [5.733729, 0.134339, 4.05221], [5.72305, -0.0002, 12.143939], [5.855709, 0.008088, 20.27067], [2.845148, 2.99222, 4.086286], [2.86155, 2.8613, 12.143939], [3.003186, 2.864491, 20.231483], [2.863792, 0.01613, 2.121332], [2.861548, -0.000196, 10.165444], [2.886328, 0.000921, 18.242241], [5.719388, 2.88195, 2.12101], [5.723048, 2.861291, 10.165441], [5.7545, 2.863784, 18.245463], [2.865237, 0.027485, 6.060993], [2.861551, -0.000203, 14.122433], [5.716444, 2.885567, 6.061189], [5.723051, 2.86131, 14.122436], [5.754663, 2.881963, 22.188635], [1.137956, 1.722809, 24.274556], [1.175772, 1.686041, 32.324098], [1.178914, 1.685229, 40.596182], [4.028359, 1.158151, 24.463525], [4.036807, 1.172941, 32.915767], [4.038897, 1.175955, 41.189188], [4.022153, 1.178138, 0.060501], [1.760601, 4.613709, 24.075958], [1.688149, 4.546769, 32.326179], [1.686663, 4.546024, 40.598287], [4.562758, 4.023694, 24.54687], [4.549184, 4.033669, 32.917847], [4.549002, 4.03676, 41.191462], [4.561181, 4.039311, 0.059151], [0.32198, 0.027994, 26.399697], [0.388034, 0.092059, 34.693272], [0.390019, 0.097994, 42.952352], [2.549896, 2.974403, 26.407905], [2.480115, 2.949915, 34.702442], [2.480461, 2.95573, 42.961263], [1.191915, 1.681617, 28.729285], [1.201307, 1.67031, 37.059459], [1.179075, 1.698665, 45.283811], [4.036508, 1.181007, 28.17929], [4.051246, 1.196396, 36.470102], [4.041993, 1.193642, 44.747194], [1.685447, 4.53192, 28.754085], [1.67442, 4.522291, 37.05751], [1.696057, 4.550445, 45.282005], [4.551238, 4.024007, 28.231606], [4.524359, 4.048378, 36.468154], [4.533498, 4.045464, 44.745658], [5.539723, 5.731618, 22.190624], [5.34464, 5.638682, 30.548104], [5.337632, 5.626628, 38.834342], [5.408118, 5.654741, 47.073893], [3.236115, 2.76062, 30.538221], [3.245551, 2.768773, 38.82517], [3.176164, 2.794736, 47.066302], [5.759759, -0.023408, 24.329226], [5.723978, -0.001645, 32.620972], [5.724015, 0.00018, 40.892142], [2.847148, 2.848518, 24.326169], [2.862478, 2.859855, 32.620972], [2.864, 2.861712, 40.892663], [2.88289, 2.894348, -0.055752], [5.716841, -0.00272, 28.478851], [5.724333, -0.002156, 36.763806], [5.735236, 0.000687, 45.008638], [2.872962, 2.86649, 28.477138], [2.862833, 2.859344, 36.763806], [2.852661, 2.862462, 45.010534], [2.880181, 5.584098, 26.360948], [2.889762, 5.555822, 34.699202], [2.889199, 5.558217, 42.96608], [5.718009, 2.715052, 26.413777], [5.697756, 2.695377, 34.69887], [5.699936, 2.697661, 42.966103], [2.93669, 0.035719, 22.120571], [2.836244, 0.162466, 30.537097], [2.835904, 0.162865, 38.82841], [2.857748, 0.148193, 47.088601], [0.028205, 3.021359, 30.534583], [0.02791, 3.02331, 38.828744], [0.006618, 3.007934, 47.089322]]}}, "run_times": ["r²SCAN relaxation of a strained layer in the DFT code, 4 runs (20 atoms): 32 to 96 s each on 16 vCPUs (AMD EPYC).", "r²SCAN bands and permittivity of a strained layer in the DFT code (20 atoms): 442 s on 16 vCPUs (AMD EPYC).", "r²SCAN, HSE06, dielectric-dependent hybrid and spin–orbit levels of a strained layer in the DFT code, 2 runs (20 atoms): 200 to 594 s each on 16 vCPUs (AMD EPYC).", "r²SCAN bands and permittivity of a strained layer in the DFT code (20 atoms): 101 s on 16 vCPUs (AMD EPYC).", "r²SCAN relaxation of the superlattice (120 atoms): 426 s on 16 vCPUs (AMD EPYC)."]}